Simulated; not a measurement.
{"formula": "C7H7N2NdO8", "space_group": "P-1", "property": "one free layer's structure and bands, and the energy to peel it off the crystal", "method": {"name": "r²SCAN+rVV10, with HSE06 for the gap that is marked so", "program": "our DFT code", "known_error": "In our tests its exfoliation energies lay within the wide scatter of measurements for three crystals and 35% under the one measurement for a fourth, the gaps of 11 monolayers were on average a fifth narrower than tunnelling spectra give on a substrate (which itself narrows them), and the ionisation energies of three dichalcogenides were within 0.15 eV of the usual values on a substrate, so that with the narrow gaps their affinities came out 0.4 to 0.6 eV too large, while wide-gap BN's ionisation energy was 1.5 eV too small. Those tests were all without HSE06."}, "notes": ["The layers touch through hydrogen atoms and may be held by hydrogen bonds, which hold none of the crystals in our tests.", "Here k is in the reciprocal vectors of the layer's cell.", "The band edges leave out the 4f levels of Nd, which may really lie in the gap and set the ionisation energy or the affinity.", "The layer's values leave out spin–orbit coupling.", "The shortest contact between the crystal's layers is N–H.", "The layer was relaxed with about 14 Å of vacuum between its images, keeping its symmetry, and wasn't tested for distortions or unstable vibrations. Its cell is converged to about 0.3% by its stress, with any steps made between relaxations in fixed cells.", "The space group and the ground state are the bulk crystal's, as are the sizes of the errors in the later notes, though their warnings about the method hold for the layer too.", "The remaining notes are on the crystal's structure and ground state.", "Nd is calculated as trivalent, with its 4f electrons held in the core, so their moment and levels are left out. Its PAW file is pslibrary's, regenerated with an added f projector that was set by agreement with VASP.", "The gap in r²SCAN+rVV10 is usually too narrow, but the 4f levels that are left out, above all Pr's and Tb's, can really lie inside a wide gap, and make the real one narrower still."], "caution": "Some of these results are doubtful; see the notes after them.", "structure": {"free_layer": {"layer_group_in_its_standard_setting": "p-1", "cell": {"a": 8.54, "b": 10.339, "gamma": 115.68}, "columns": ["element", "x", "y", "height_Å"], "atoms": [["Nd", 0.7613, 0.165, -0.023], ["Nd", 0.2387, 0.835, 0.023], ["C", 0.2637, 0.037, -4.357], ["C", 0.9806, 0.8785, -4.231], ["C", 0.2939, 0.9907, -3.118], ["C", 0.0093, 0.8304, -2.997], ["C", 0.4716, 0.053, -2.506], ["C", 0.9967, 0.5019, -0.775], ["C", 0.0818, 0.074, -0.008], ["C", 0.9182, 0.926, 0.008], ["C", 0.0033, 0.4981, 0.775], ["C", 0.5284, 0.947, 2.506], ["C", 0.9907, 0.1696, 2.997], ["C", 0.706, 0.0093, 3.118], ["C", 0.0194, 0.1215, 4.231], ["C", 0.7362, 0.963, 4.357], ["O", 0.5904, 0.1509, -3.112], ["O", 0.868, 0.1253, -2.317], ["O", 0.4889, 0.9999, -1.383], ["O", 0.9018, 0.3861, -1.346], ["O", 0.0859, 0.6197, -1.327], ["O", 0.5522, 0.2779, -0.065], ["O", 0.2267, 0.0694, -0.058], ["O", 0.9408, 0.8148, -0.029], ["O", 0.0592, 0.1852, 0.029], ["O", 0.7733, 0.9306, 0.058], ["O", 0.4478, 0.7221, 0.065], ["O", 0.9141, 0.3803, 1.327], ["O", 0.0982, 0.6139, 1.346], ["O", 0.5111, 0.0001, 1.383], ["O", 0.132, 0.8747, 2.317], ["O", 0.4096, 0.8491, 3.112], ["N", 0.1067, 0.9819, -4.914], ["N", 0.166, 0.8881, -2.436], ["N", 0.834, 0.1119, 2.436], ["N", 0.8933, 0.0181, 4.914], ["H", 0.3698, 0.1204, -4.893], ["H", 0.852, 0.8324, -4.673], ["H", 0.7774, 0.1402, -2.822], ["H", 0.9067, 0.7457, -2.449], ["H", 0.971, 0.2141, -2.438], ["H", 0.5728, 0.3471, -0.767], ["H", 0.4264, 0.214, -0.061], ["H", 0.5736, 0.7861, 0.061], ["H", 0.4272, 0.6529, 0.767], ["H", 0.029, 0.7859, 2.438], ["H", 0.0933, 0.2543, 2.449], ["H", 0.2226, 0.8598, 2.822], ["H", 0.148, 0.1676, 4.673], ["H", 0.6302, 0.8796, 4.893]], "relaxed_in": "r²SCAN+rVV10"}, "bulk_crystal": {"cell": {"a": 7.787, "b": 8.568, "c": 8.639, "alpha": 115.43, "beta": 100.33, "gamma": 97.49}, "sites": [["Nd", "2i", 0.1609, 0.4182, 0.1766], ["C", "2i", 0.0726, 0.9951, 0.072], ["C", "2i", 0.1081, 0.3452, 0.7515], ["C", "2i", 0.227, 0.2211, 0.7469], ["C", "2i", 0.2429, 0.0895, 0.5889], ["C", "2i", 0.4198, 0.131, 0.9038], ["C", "2i", 0.4349, -0.0022, 0.7453], ["C", "2i", 0.4405, 0.5239, 0.5655], ["O", "2i", 0.0058, 0.3243, 0.6123], ["O", "2i", 0.0571, 0.849, 0.0761], ["O", "2i", 0.0785, 0.7026, 0.715], ["O", "2i", 0.1127, 0.4672, 0.9039], ["O", "2i", 0.1931, 0.1325, 0.1733], ["O", "2i", 0.2816, 0.5239, 0.5023], ["O", "2i", 0.3009, 0.7238, 0.2508], ["O", "2i", 0.4903, 0.4407, 0.2779], ["N", "2i", 0.3125, 0.2393, 0.9045], ["N", "2i", 0.3446, 0.976, 0.5888], ["H", "2i", 0.023, 0.7165, 0.6124], ["H", "2i", 0.1602, 0.6283, 0.6651], ["H", "2i", 0.172, 0.0748, 0.4613], ["H", "2i", 0.2287, 0.7717, 0.1848], ["H", "2i", 0.3251, 0.8123, 0.3784], ["H", "2i", 0.495, 0.152, 0.0321], ["H", "2i", 0.4767, 0.0901, 0.2545]], "relaxed_in": "r²SCAN+rVV10", "starting_structure": "a measured one from the Crystallography Open Database"}}, "values": {"exfoliation_energy_meV_per_Å2": null, "exfoliation_energy_without_relaxing_the_layer_meV_per_Å2": 43.3, "layer_band_gap_eV": null, "layer_spacing_in_the_crystal_Å": 6.17, "shortest_contact_between_layers_Å": 1.72}, "ground_state": {"method": "r²SCAN+rVV10", "program": "our DFT code", "energy_above_hull_meV_per_atom": 147, "magnetic_order_without_4f_moments": "none"}, "notes_on_the_results": {"notes": ["As the free layer relaxes it breaks or forms bonds (Nd–O goes from 2.83 to 3.39 Å), so it's no longer the crystal's layer. So the relaxed layer's figures are unreliable, and none is given as a value. Its structure is given as its runs left it.", "The layer changes its shape when it's freed, with atoms moving by up to 0.9 Å.", "Where the edges lie is less sure than the gap, since other valleys may come close.", "In HSE06, by our DFT code, at the same positions and without spin–orbit coupling, the layer's gap is 4.38 eV, direct or nearly so. The crystal's gap in HSE06 is 4.42 eV."]}, "run_times": {"this_property": ["Our DFT code, r²SCAN+rVV10 single point, 12 runs (50 atoms): from 10 s (45 k-points) to 17 s (9 k-points, cell with vacuum) on 16 vCPUs (AMD EPYC), summing to 2.9 min.", "Our DFT code, r²SCAN+rVV10 relaxation in a fixed cell, 9 runs (50 atoms): from 31 s (9 k-points, cell with vacuum, 8 steps) to 70 s (9 k-points, cell with vacuum, 12 steps) on 16 vCPUs (AMD EPYC), summing to 7.0 min.", "Our DFT code, r²SCAN+rVV10 single point with band energies, 2 runs (50 atoms, 9 k-points, cell with vacuum): 33 s (bands at 14 k-points) and 42 s (bands at 37 k-points) on 16 vCPUs (AMD EPYC).", "Our DFT code, HSE06 single point with band energies (50 atoms, 4 k-points, bands at 2 k-points, cell with vacuum): 12 min on 32 vCPUs (AMD EPYC).", "Our DFT code, HSE06 single point with band energies (50 atoms, 18 k-points, bands at 3 k-points): 4.5 min on 16 vCPUs (AMD EPYC).", "Together these used 10 vCPU-hours."]}}